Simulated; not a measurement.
{"formula": "CeMn(AsO4)2", "space_group": "I-4m2", "property": "band gap", "method": {"name": "HSE06, without phonons or spin–orbit coupling", "program": "dft", "known_error": "In our tests on eight chalcogenides of divalent manganese, HSE06 missed the measured gap by 0.3 eV on average, and was about 1 eV too narrow in the one oxide."}, "notes": ["Whether the gap is direct is judged in the zone of the magnetic cell, which is twice as large as the crystal's primitive cell and folds its bands.", "Excitations within a partly filled d shell can absorb light far below this gap.", "The remaining notes are on the crystal's structure and ground state.", "r²SCAN+U can choose the wrong magnetic order, or give one to a crystal that really has none."], "values": {"band_gap_eV": 2.74, "gap_type": "indirect", "least_direct_gap_eV": 2.77, "sizes_of_the_largest_moments_within_atomic_spheres_μB": {"Mn": 4.4}}, "structure": {"cell": {"a": 7.011, "c": 6.321}, "sites": [["Ce", "2a", 0, 0, 0], ["Mn", "2c", 0, 0.5, 0.25], ["As", "2b", 0, 0, 0.5], ["As", "2d", 0, 0.5, 0.75], ["O", "8i", 0.1842, 0, 0.6742], ["O", "8i", 0.3168, 0, 0.0781]], "relaxed_in": "r²SCAN+U (U = 1 eV on Ce and 1.7 eV on Mn)", "starting_structure": "a calculated one from the Alexandria database"}, "ground_state": {"method": "r²SCAN+U", "program": "dft", "energy_above_hull_meV_per_atom": 22, "band_gap_eV": 1.59, "magnetic_order": "antiferromagnetic"}, "run_times": {"this_property": ["HSE06 single point (24 atoms, 32 k-points, spin-polarised): 3.2 min on 16 vCPUs (Intel Xeon)."]}}